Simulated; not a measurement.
{"formula": "Nb14FeIr", "space_group": "P4/mmm", "property": "Bader charges", "method": {"name": "r²SCAN, with Bader's analysis of the density", "program": "our DFT code", "known_error": "In our tests on over 100 crystals, our DFT code's and VASP's mean charges of an element differed by 0.01 e in the median, and by about 0.3 e at most, in perchlorates, where our DFT code's match a calculation with all the electrons."}, "notes": ["Sites are numbered by element in the order of the structure's list, and are given only where an element's atoms differ by 0.05 e or more.", "A Bader charge is not an oxidation state: in a salt it's usually smaller, and in an alloy it also counts how the atoms share the space.", "Our own script averages the atoms' charges, and gives any maximum of the density on a bond between two like atoms of a non-metal or metalloid to those atoms.", "Electrons between the atoms, as in an electride, count as an atom's unless the density has a maximum there.", "The values leave out spin–orbit coupling.", "The remaining notes are on the crystal's structure and ground state.", "r²SCAN puts the magnetic metals Cr, Fe and Co too low in energy beside many of their compounds, so one that has been made can seem unstable, most of all where that element is among its competing phases.", "r²SCAN can give a metal moments that are too large, or that the real one lacks, and can choose the wrong order."], "structure": {"cell": {"a": 6.497, "c": 6.539}, "sites": [["Nb", "1a", 0, 0, 0], ["Nb", "1c", 0.5, 0.5, 0], ["Nb", "2e", 0, 0.5, 0.5], ["Nb", "2f", 0, 0.5, 0], ["Nb", "8r", 0.2492, 0.2492, 0.2547], ["Fe", "1b", 0, 0, 0.5], ["Ir", "1d", 0.5, 0.5, 0.5]], "relaxed_in": "r²SCAN", "starting_structure": "a calculated one from the Alexandria database"}, "values": {"mean_charges_e": {"Nb": 0.19, "Fe": -0.7, "Ir": -1.95}, "charges_of_unlike_sites_e": {"Nb1": -0.1, "Nb2": 0.06, "Nb3": 0.08, "Nb4": 0.08, "Nb5": 0.3}, "mean_basin_volumes_Å3": {"Nb": 16.9, "Fe": 16.1, "Ir": 23.0}}, "ground_state": {"method": "r²SCAN", "program": "our DFT code", "energy_above_hull_meV_per_atom": 29, "magnetic_order": "ferromagnetic"}, "run_times": {"this_property": ["Our DFT code, r²SCAN single point with Bader charges (16 atoms, 768 k-points, spin-polarised): 2.0 min on 16 vCPUs (Intel Xeon)."]}}